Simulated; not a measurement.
{"step": "cyclo[CCHCHCHCHCHCHCH]* → CHCHCHCHCCHCHCH*", "face": "θ-CuAl₂(001)", "about": "Part of a network of reactions for the thermal atomic layer deposition of CuAl2 on itself. The slab was cut from the crystal at rev-vdW-DF2's lattice (a = 6.044, c = 4.870 Å), and is 7.1 Å thick, with its lowest 55% of atoms held and Al outermost. In rev-vdW-DF2 it had the lowest surface energy of 29 endings of 9 low-index faces that aren't polar, each in its smallest cell, at chemical potentials midway between those of the film's equilibria with its two neighbouring solids. In rev-vdW-DF2's tests of this slab with Cl, CO and an adatom, a finer k-mesh than the energies' moved an energy of adsorption by up to 0.07 eV (5.8%), a wider cell (where the site was the same) by 0.02 eV (1.8%), and more held layers by 0.10 eV (8.0%), where the percentages are of those energies' mean size. The film is taken to be this form of the crystal, though it may grow in another, or be amorphous.", "method": "Plane-wave PAW DFT in our DFT code. rev-vdW-DF2 made the structures and vibrations, from starts that learned potentials proposed, and r²SCAN+rVV10, optB88-vdW and RPBE are single points on those structures. optB88-vdW is close kin to rev-vdW-DF2, so their agreement shows little, and RPBE has no dispersion, so it binds large fragments too weakly. A star marks what is adsorbed. Each fragment is alone in its cell on a clean face, where a film that grows is crowded and rough. Energies are electronic, with no zero-point energy unless they say so. The slab is Al64Cu24, with its lowest 48 atoms held, in a cell of 1.46 nm² by 25 Å, with a dipole correction. Its k-mesh is 3×3 for structures and 3×3 for energies, which are extrapolated from a Gaussian smearing of 0.2 eV. Each energy had a search for lower electronic states. rev-vdW-DF2's also tested for a magnet, and the other methods have spin only where it found one. Wavenumbers are with the slab held still, so by the reduced mass the stretch of a bond to one of its atoms is too low, by up to about half where that atom is much the lighter. Reactants and products are each at their lowest found, and apart, from runs that aren't among those timed here. Atoms count as bonded within 1.22 times the sum of their covalent radii plus 0.1 Å, and hollows of different stacking aren't told apart.", "search": "The learned potential PET-MAD began 18 scans and 40 guesses with the bonds half made, and refined the lowest, which it also tried at 24 other places. Another learned potential climbed from 32 copies of the lowest tops. DFT tried 3 of the lowest paths, and a lower one may exist. Moves between sites and conformers are taken to be faster than the step. One calculator jumped between all these structures, which is the likely cause of any warning on its trajectory's energy.", "known_errors": ["Against 15 barriers of small molecules on Ru, Rh, Ir and NiAl, derived from measurements (three are those of functionals that match molecular beams, one of them RPBE), the mean absolute error was 0.41 eV (46% of the mean size) in rev-vdW-DF2, 0.50 (55%) in r²SCAN+rVV10, 0.35 (39%) in optB88-vdW and 0.16 (18%) in RPBE. On average rev-vdW-DF2 put the 7 from the gas 0.56 eV (77%) too low, the 5 splittings on the surface 0.29 eV (31%) too low and the 3 recombinations 0.28 eV (22%) too high. In rev-vdW-DF2, 29 differences between them of over 0.2 eV (0.87 on average) were 58% off, and 86% had the right sign. So rev-vdW-DF2 missed our pass mark (0.2 eV and 25%, with differences under 50% off and 85% right in sign). RPBE met it. Trends between faces are barely tested. No measured case had a halogen, a precursor or a large ligand, or was on Mo or a silicide.", "A random 162 steps were searched again on PET-MAD alone, about three times as hard and from another seed. In rev-vdW-DF2 its top was over 0.1 eV lower (about 14% of a typical barrier) in 24, and that much higher in 11. Only 10 of the lower ones were converged saddles that lead to the products, and those were at most 0.5 eV lower.", "As a test of the program alone, VASP made r²SCAN+rVV10 single points on the same structures for 1099 steps of smaller fragments without spin. Its barriers differed from our DFT code's by a mean 0.004 eV (0.6% of their mean size), and by at most 0.03."], "outcome": "The top is a saddle that was converged on DFT's forces, with a negative curvature along its mode. DFT relaxations from its two sides gave the structures before and after it. Those could stop at 0.05 eV/Å, so either may be a shelf and no true minimum.", "top_above_the_reactants_eV": {"rev-vdW-DF2": 1.28, "r²SCAN+rVV10": 1.24, "optB88-vdW": 1.15, "RPBE": 1.42, "range": "0.27 eV, 21% of their mean size (0.13 eV without RPBE)"}, "reaction_energy_eV": {"rev-vdW-DF2": -0.2, "r²SCAN+rVV10": -0.56, "optB88-vdW": -0.24, "RPBE": -0.19, "range": "0.37 eV, 124% of their mean size (0.36 eV without RPBE)", "signs": "agree"}, "rates": {"about": "By transition-state theory, at kT/h over the highest in free energy of the top and the two sides, with no tunnelling, diffusion or count of equivalent paths. Where two fragments meet, a constant is per site, and is to be multiplied by both coverages. The adsorbate's atoms vibrate harmonically on a rigid slab, with imaginary modes and those under 50 cm⁻¹ raised to that, which understates the entropy of what is loosely bound.", "°C": [200, 300, 400], "forward": {"rev-vdW-DF2_zero_point_change_to_the_top_eV": -0.16, "rev-vdW-DF2_prefactor_over_the_top_at_300_°C_per_s": "2.1e+12", "log10_rate_constant_per_s": {"rev-vdW-DF2": [0.4, 2.5, 4.0], "r²SCAN+rVV10": [0.8, 2.8, 4.3], "optB88-vdW": [1.8, 3.7, 5.0], "RPBE": [-1.1, 1.3, 3.0], "range": [2.9, 2.4, 2.0], "range_without_RPBE": [1.4, 1.2, 1.0]}}, "backward": {"rev-vdW-DF2_zero_point_change_to_the_top_eV": -0.02, "rev-vdW-DF2_prefactor_over_the_top_at_300_°C_per_s": "3.2e+12", "log10_rate_constant_per_s": {"rev-vdW-DF2": [-3.0, -0.2, 1.7], "r²SCAN+rVV10": [-6.5, -3.2, -0.8], "optB88-vdW": [-2.1, 0.5, 2.3], "RPBE": [-4.4, -1.5, 0.6], "range": [4.4, 3.7, 3.1], "range_without_RPBE": [4.4, 3.7, 3.1]}}}, "in_rev-vdW-DF2": {"apart": {"cyclo[CCHCHCHCHCHCHCH]*": "C to 3 Al; C to 1 Al (×3)", "CHCHCHCHCCHCHCH*": "C to 2 Al (×2); C to 1 Al (×2)"}, "along_the_path": {"before": {"eV_against_the_top_on_the_structures_mesh": -1.02, "parting_C8–C10_Å": 1.54, "bonded": "C to 2 Al; C to 1 Al (×3)"}, "top": {"eV_against_the_top_on_the_structures_mesh": 0.0, "parting_C8–C10_Å": 2.35, "bonded": "C to 2 Al (×3); C to 1 Al"}, "after": {"eV_against_the_top_on_the_structures_mesh": -0.12, "parting_C8–C10_Å": 2.94, "bonded": "C to 2 Al (×3); C to 1 Al"}}, "at_the_top": {"bonds_to_the_slab_Å": {"C1–Al(s)": [2.0, 2.03], "C2–Al(s)": [2.11], "C8–Al(s)": [2.03, 2.17], "C10–Al(s)": [2.03, 2.21]}, "own_bonds_Å": {"C1–C2": 1.53, "C2–C4": 1.46, "C4–C6": 1.38, "C6–C8": 1.45, "C10–C12": 1.47, "C1–C14": 1.5, "C12–C14": 1.38}, "bader_charge_e": -3.79, "bader_charges_e": {"C1": -1.2, "C2": -0.49, "C4": -0.06, "C6": -0.06, "C8": -0.98, "C10": -0.96, "C12": -0.06, "C14": -0.09}, "work_function_eV": {"clean": 4.06, "with_it": 3.86}, "largest_move_of_a_slab_atom_Å": 1.09, "wavenumbers_cm-1": "124i 120 136 169 200 205 293 308 342 346 432 454 474 554 577 693 709 718 743 775 799 861 887 890 917 944 992 1011 1085 1103 1151 1185 1236 1278 1321 1374 1445 1479 2885 2957 2964 2971 2999 3003 3026", "structure_Å": "C1 0.00 0.00 1.39; C2 1.13 0.81 2.02; H3 1.90 0.20 2.54; C4 0.79 1.98 2.83; H5 1.56 2.27 3.56; C6 -0.35 2.76 2.85; H7 -0.41 3.46 3.69; C8 -1.49 2.79 1.95; H9 -2.37 3.24 2.43; C10 -2.87 0.90 2.01; H11 -3.38 1.48 2.79; C12 -2.20 -0.26 2.61; H13 -2.74 -0.77 3.42; C14 -0.92 -0.69 2.35; H15 -0.54 -1.50 2.98; Al(s) 0.82 -1.13 -0.08; Al(s) -1.30 1.20 0.48; Al(s) 2.18 1.56 0.35; Al(s) -1.28 3.94 0.29; Al(s) -4.13 0.96 0.42"}}, "notes_on_the_results": {"doubts": ["The top moves an atom of the slab by 1.09 Å, so it doesn't simply lie on the face as that was cut."]}, "run_times": ["a search for a fragment's poses with the learned potential PET-MAD (103 atoms): 852 s on 16 vCPUs (AMD EPYC).", "a search for a step's saddles with the learned potential PET-MAD (103 atoms): 942 s on 16 vCPUs (AMD EPYC).", "rev-vdW-DF2 search for a saddle and its ends in our DFT code, with the learned potential PET-MAD choosing the steps, 2 runs (103 atoms): 627 to 1,774 s each on 16 vCPUs (AMD EPYC, Intel Xeon).", "rev-vdW-DF2 relaxation of a slab in our DFT code (88 atoms): 45 s on 16 vCPUs (AMD EPYC).", "rev-vdW-DF2 single point on a slab in our DFT code, with a search for lower electronic states, 3 runs (88 to 103 atoms): 29 to 363 s each on 16 vCPUs (AMD EPYC).", "r²SCAN+rVV10 single point on a slab in our DFT code, with a search for lower electronic states, 2 runs (88 to 103 atoms): 112 to 238 s each on 16 vCPUs (AMD EPYC, Intel Xeon).", "optB88-vdW single point on a slab in our DFT code, with a search for lower electronic states, 2 runs (88 to 103 atoms): 32 to 96 s each on 16 vCPUs (AMD EPYC).", "RPBE single point on a slab in our DFT code, with a search for lower electronic states, 2 runs (88 to 103 atoms): 34 to 88 s each on 16 vCPUs (AMD EPYC, Intel Xeon).", "searches for saddles and their ends with a learned potential, and not DFT (103 atoms): 32 s on one shared H100.", "rev-vdW-DF2 force constants of an adsorbate by finite differences in our DFT code, 3 runs (103 atoms): 705 to 997 s each on 16 vCPUs (AMD EPYC)."]}